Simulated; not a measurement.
{"step": "Nb(CH3)3Cl2* → Nb(CH3)2Cl2* + CH3*", "covered_by": "CH3*, 10 in the cell, or 6.5 a nm²", "face": "NbSi₂(10-12)", "about": "Part of a network of reactions for the thermal atomic layer deposition of NbSi2 on itself. The slab was cut from the crystal at rev-vdW-DF2's lattice (a = 4.810, c = 6.607 Å), and is 7.6 Å thick, with its lowest 52% of atoms held and Si outermost. In rev-vdW-DF2 it had the lowest surface energy, by only 1 to 3%, of 24 endings of 6 low-index faces that aren't polar, each in its smallest cell, at chemical potentials midway between those of the film's equilibria with its two neighbouring solids. In rev-vdW-DF2's tests of this slab with Cl, CO and an adatom, a finer k-mesh than the energies' moved an energy of adsorption by up to 0.006 eV (0.5%), a wider cell (where the site was the same) by 0.01 eV (1.0%), and more held layers by 0.03 eV (2.5%), where the percentages are of those energies' mean size.", "method": "Plane-wave PAW DFT in our DFT code. rev-vdW-DF2 made the structures and vibrations, from starts that learned potentials proposed, and r²SCAN+rVV10, optB88-vdW and RPBE are single points on those structures. optB88-vdW is close kin to rev-vdW-DF2, so their agreement shows little. RPBE has no dispersion, so it binds large fragments too weakly, to the slab and to each other. A star marks what is adsorbed. Energies are electronic, with no zero-point energy unless they say so. PET-MAD ran with D3 dispersion. The slab is Nb27Si60, with its lowest 45 atoms held, in a cell of 1.53 nm² by 25 Å, with a dipole correction. Its k-mesh is 2×2 shifted for structures and 3×3 shifted for energies, which are extrapolated from a Gaussian smearing of 0.2 eV. Each energy had a search for lower electronic states. rev-vdW-DF2's also tested for a magnet, and the other methods have spin only where it found one. In a bond or a structure the slab's atoms are marked (s) and the layer's (l), and z is from the slab's highest atom under the layer alone. Atoms count as bonded within 1.22 times the sum of their covalent radii plus 0.1 Å, and hollows of different stacking aren't told apart. Wavenumbers are with the slab held still, so by the reduced mass the stretch of a bond to one of its atoms is too low, by up to about half where that atom is much the lighter. The layer is held still too, so the stretch of a heavy atom's bond to one of its light atoms can be several times too low. The layer's copies are spectators, and whatever the equation names is added to them. Every structure has that same count, which stay whole on the slab but are arranged anew, and its energy is taken against the layer alone, as its own search arranged it, which needn't be the lowest way. What is added can squeeze the spectators into the rest of a small cell, which can cost more than on a wide face at this coverage. Only a metal atom that is added, bare or in a complex, may bond to spectators, and not if one of its ligands is their like. Any other bond to one counts as another species, and so as another step. Whether such a layer would form, or last at a process's temperature, isn't tested here. Each reactant and product is at its lowest found, in a cell of its own with the whole layer. But Nb(CH3)3Cl2* was sought by landing the free molecule, so a lower form may lie behind a barrier. A path may pass through such a form, and the values still count from the given one.", "the_layer_alone_in_rev-vdW-DF2": {"copies_by_their_bonds": {"C to 1 Nb and 1 Si; H to 1 Nb": 6, "C to 1 Si": 4}, "it_rebuilds_the_face": "It moves atoms of the slab by up to about 1.2 Å."}, "search": "The learned potential PET-MAD began 18 scans and 40 guesses with the bonds half made, tried tops in 64 further arrangements of the spectators, and refined the lowest. Another search began from a low pose of Nb(CH3)3Cl2* that DFT had relaxed. DFT tried only the lowest few paths, and a lower one may exist. Moves between sites, of the spectators too, are taken to be faster than the step.", "known_errors": ["Against 15 barriers of small molecules on Ru, Rh, Ir and NiAl, derived from measurements (three are those of functionals that match molecular beams, one of them RPBE), the mean absolute error was 0.41 eV (46% of the mean size) in rev-vdW-DF2, 0.50 (55%) in r²SCAN+rVV10, 0.35 (39%) in optB88-vdW and 0.16 (18%) in RPBE. On average rev-vdW-DF2 put the 7 from the gas 0.56 eV (77%) too low, the 5 splittings on the surface 0.29 eV (31%) too low and the 3 recombinations 0.28 eV (22%) too high. In rev-vdW-DF2, 29 differences between them of over 0.2 eV (0.87 on average) were 58% off, and 86% had the right sign. So rev-vdW-DF2 missed our pass mark (0.2 eV and 25%, with differences under 50% off and 85% right in sign). RPBE met it. Trends between faces are barely tested. No measured case had a halogen, a precursor or a large ligand, or was on Mo or a silicide.", "In all 26 whole reactions that were checked against tabulated enthalpies (of metal halides, carbonyls and RuO₄), all four methods put the way from the gaseous precursor to the film too far uphill, by a mean 1.6 to 1.9 eV a molecule (47% to 57% of the mean size). Their spread doesn't show this error, and how it's shared among the steps is unknown.", "That check is of clean faces. Among spectators only two values were checked, water's binding among O on Ru and CO's barrier to burning among O on Rh (with 0.44 of a layer, against the measured 0.5), and the mean absolute error was 0.18 eV (20% of the mean size) in rev-vdW-DF2, 0.33 (37%) in r²SCAN+rVV10, 0.18 (21%) in optB88-vdW and 0.27 (30%) in RPBE. These are too few for a pass.", "A lower arrangement may exist. A fragment that is no step's reactant has seldom had such a start.", "Of 161 random states and tops on covered faces, a search twice as long from another seed found one lower by over 0.1 eV for 29 (18%), by 1.12 eV at most, and only a higher one for 25. It found one for 1 of the 2 that had none.", "In 14 random cases with no spin in the narrower cells, VASP's r²SCAN+rVV10 gave the saddles' heights over their two ends within 0.008 eV of this program's on average (1.0% of their mean size), and 0.04 eV at worst."], "outcome": "The top is a saddle that was converged on DFT's forces, with a negative curvature along its mode. DFT relaxations from its two sides gave the structures before and after it. Those could stop at 0.05 eV/Å, so either may be a shelf and no true minimum.", "top_above_the_reactants_eV": {"covered": {"rev-vdW-DF2": 1.5, "r²SCAN+rVV10": 1.63, "optB88-vdW": 1.76, "RPBE": 3.79, "range": "2.29 eV, 106% of their mean size (0.26 eV without RPBE)"}, "clean": {"rev-vdW-DF2": 0.16, "r²SCAN+rVV10": 0.17, "optB88-vdW": 0.16, "RPBE": 0.15}}, "top_above_the_free_molecule_eV": {"covered": {"rev-vdW-DF2": 0.96, "r²SCAN+rVV10": 1.05, "optB88-vdW": 1.03, "RPBE": 4.06, "range": "3.10 eV, 175% of their mean size (0.09 eV without RPBE)", "signs": "agree"}, "clean": {"rev-vdW-DF2": -1.55, "r²SCAN+rVV10": -1.51, "optB88-vdW": -1.4, "RPBE": 0.56}}, "rise_of_the_top_from_the_clean_face_eV": {"rev-vdW-DF2": 2.51, "r²SCAN+rVV10": 2.56, "optB88-vdW": 2.44, "RPBE": 3.5, "range": "1.06 eV, 39% of their mean size (0.12 eV without RPBE)", "signs": "agree"}, "rates": {"about": "By transition-state theory, at kT/h over the highest in free energy of the top and the two sides, with no tunnelling, diffusion or count of equivalent paths. Where two fragments meet, a constant is per site, and is to be multiplied by both coverages. The adsorbate's atoms vibrate harmonically on a rigid slab, with imaginary modes and those under 50 cm⁻¹ raised to that, which understates the entropy of what is loosely bound. They leave out the layer's own vibrations and the entropy of its arrangements. The products apart have no energy here, so no rise to them is counted.", "°C": [200, 300, 400], "forward": {"rev-vdW-DF2_zero_point_change_to_the_top_eV": 0.1, "rev-vdW-DF2_prefactor_over_the_top_at_300_°C_per_s": "2.0e+08", "log10_rate_constant_per_s": {"rev-vdW-DF2": [-8.6, -5.8, -3.8], "r²SCAN+rVV10": [-10.0, -6.9, -4.8], "optB88-vdW": [-11.4, -8.1, -5.8], "RPBE": [-33.0, -25.9, -21.0], "range": [24.4, 20.1, 17.2], "range_without_RPBE": [2.8, 2.3, 2.0]}}, "from_the_gas": {"about": "Of an ideal gas that is trapped at every collision, and then either leaves or takes this step, on 15 sites a nm². It assumes a free way to where the path begins, which may be a ready hole in the layer, so the real chance may be orders of magnitude lower.", "collisions_per_site_and_s_at_10_Pa": [5600.0, 5100.0, 4700.0], "log10_chance_per_collision_if_the_way_in_is_free": {"rev-vdW-DF2": [-20.6, -18.6, -17.2], "r²SCAN+rVV10": [-21.6, -19.4, -17.9], "optB88-vdW": [-21.4, -19.3, -17.7], "RPBE": [-53.6, -45.9, -40.4], "range": [33.0, 27.3, 23.2], "range_without_RPBE": [1.0, 0.8, 0.7]}}}, "in_rev-vdW-DF2": {"apart": {"Nb(CH3)3Cl2*": "it lies clear of the slab"}, "along_the_path": {"before": {"eV_against_the_top_on_the_structures_mesh": -0.44, "parting_Nb1–C6_Å": 2.57, "bonded": "Nb to 3 Nb and 3 Si; C to 1 Si; C to 1 Nb; H to 1 Nb; Cl to 1 Nb (×2)"}, "top": {"eV_against_the_top_on_the_structures_mesh": 0.0, "parting_Nb1–C6_Å": 3.18, "bonded": "Nb to 3 Nb and 3 Si; C to 1 Si; C to 1 Nb; H to 1 Nb; Cl to 1 Nb (×2)"}, "after": {"eV_against_the_top_on_the_structures_mesh": -0.03, "parting_Nb1–C6_Å": 3.46, "bonded": "Nb to 3 Nb and 3 Si; C to 1 Si; C to 1 Nb; H to 1 Nb; Cl to 1 Nb (×2)"}}, "at_the_top": {"bonds_to_the_slab_Å": {"Nb1–Si(s)": [2.5, 2.63, 2.99], "Nb1–Nb(s)": [3.19, 3.22, 3.27], "C6–Si(s)": [1.97], "C10–Nb(s)": [2.48], "H13–Nb(s)": [2.0], "Cl14–Nb(s)": [2.58], "Cl15–Nb(s)": [2.56]}, "own_bonds_Å": {"Nb1–C2": 2.25, "Nb1–C10": 2.22, "C10–H13": 1.15, "Nb1–Cl14": 2.59, "Nb1–Cl15": 2.54}, "bader_charge_e": -1.35, "bader_charges_e": {"Nb1": 1.42, "C2": -0.36, "C6": -0.62, "C10": -0.48, "Cl14": -0.62, "Cl15": -0.6}, "work_function_eV": {"the_layer_alone": 3.54, "with_it": 4.01}, "wavenumbers_cm-1": "104 106 136 142 152 169 194 206 213 218 236 246 251 272 291 324 341 425 441 457 495 593 599 689 707 735 809 1143 1196 1243 1308 1381 1395 1396 1413 1476 2426 2911 2943 2961 2984 3002 3011 3054 3085", "to_the_nearest_spectators_Å": ["H13–H(l) 2.04", "H11–H(l) 2.09", "H8–H(l) 2.37"], "structure_Å": "Nb1 0.00 0.00 0.70; C2 -0.15 0.04 2.95; H3 -1.16 0.34 3.28; H4 0.03 -0.98 3.33; H5 0.59 0.70 3.42; C6 -2.76 1.40 1.43; H7 -2.14 2.11 2.00; H8 -3.77 1.81 1.37; H9 -2.82 0.46 1.99; C10 0.69 2.09 1.00; H11 1.55 2.07 1.69; H12 -0.19 2.42 1.59; H13 0.86 3.03 0.36; Cl14 -2.01 -1.57 1.17; Cl15 2.38 -0.39 1.51; Si(s) 0.35 -0.22 -2.26; Nb(s) -2.00 -1.38 -1.40; Nb(s) 1.20 2.17 -1.42; Nb(s) 2.59 -0.70 -1.02; Si(s) -2.08 1.17 -0.41; Si(s) 0.46 -2.22 -0.37; H(l) -0.26 4.64 0.93; H(l) 1.87 4.13 1.87; H(l) -5.48 0.26 1.91"}}, "notes": ["Nb(CH3)3Cl2* is bound differently on the clean face (Nb to 3 Nb and 3 Si; C to 1 Si; C to 1 Nb; H to 1 Nb; Cl to 1 Nb (×2)), so the two faces' values are of unlike states.", "In RPBE the reactant lies above the free molecule at this structure, so barriers and rates from that state mean little there."], "doubts": ["Some of these results are doubtful; see the notes after them."], "notes_on_the_results": {"doubts": ["Nb(CH3)3Cl2*, with the layer, moves an atom of the slab by about 1.21 Å, so it doesn't simply lie on the face as that was cut.", "On a rigid slab the saddle has no imaginary mode, so its lowest one is left out of the rates.", "The top, with the layer, moves an atom of the slab by about 0.94 Å, so it doesn't simply lie on the face as that was cut."]}, "run_times": ["a search for a fragment's layers with the learned potential PET-MAD (167 atoms): 6,294 s on 16 vCPUs (AMD EPYC).", "anneals by molecular dynamics, and relaxations with a learned potential, and not DFT (127 atoms): 139 s on one shared H100.", "relaxations with a learned potential, and not DFT (127 atoms): 2 s on one shared H100.", "rev-vdW-DF2 relaxation of a slab in our DFT code, 5 runs (127 atoms): 158 to 524 s each on 16 vCPUs (AMD EPYC, Intel Xeon).", "rev-vdW-DF2 single point on a slab in our DFT code, with a search for lower electronic states, 3 runs (127 to 142 atoms): 28 to 460 s each on 16 vCPUs (AMD EPYC, Intel Xeon).", "a search for a fragment's poses with the learned potential PET-MAD (102 atoms): 1,352 s on 16 vCPUs (AMD EPYC).", "a search for a step's saddles with the learned potential PET-MAD, 3 runs (102 to 142 atoms): 1,294 to 3,543 s each on 16 vCPUs (AMD EPYC).", "a search for a fragment's poses among spectators with the learned potential PET-MAD (142 atoms): 1,912 s on 16 vCPUs (AMD EPYC).", "rev-vdW-DF2 search for a saddle and its ends in our DFT code, with the learned potential PET-MAD choosing the steps, 2 runs (142 atoms): 1,476 to 7,691 s each on 16 vCPUs (Intel Xeon).", "r²SCAN+rVV10 single point on a slab in our DFT code, with a search for lower electronic states, 2 runs (127 to 142 atoms): 181 to 536 s each on 16 vCPUs (AMD EPYC, Intel Xeon).", "optB88-vdW single point on a slab in our DFT code, with a search for lower electronic states, 2 runs (127 to 142 atoms): 62 to 93 s each on 16 vCPUs (AMD EPYC).", "RPBE single point on a slab in our DFT code, with a search for lower electronic states, 2 runs (127 to 142 atoms): 71 to 85 s each on 16 vCPUs (AMD EPYC, Intel Xeon).", "rev-vdW-DF2 force constants of an adsorbate by finite differences in our DFT code, 3 runs (142 atoms): 685 to 922 s each on 16 vCPUs (AMD EPYC, Intel Xeon)."]}